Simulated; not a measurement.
{"formula": "Sm", "space_group": "R-3m", "property": "relaxed structure and ground state", "method": {"name": "revPBE", "program": "our DFT code", "in_general": "The crystal is relaxed with density functional theory in our DFT code, a plane-wave PAW code, using revPBE, a GGA functional, with spin. DFT starts from a learned potential's guess (PET-MAD or PET-OMat) where that lies near the starting structure, and from the starting structure too where the guess goes far. A few collinear magnetic orders are tried wherever a moment survives, and the relaxation keeps the starting symmetry unless such an order lowers it. All this is at 0 K, for perfectly ordered crystals, without zero-point energy, spin–orbit coupling, a Hubbard U or long-range dispersion forces.", "caveats": ["Holding 4f in the core can leave false steps in formation energy against La and Lu, which keep it in the valence. We haven't measured them in revPBE. A frozen 4f shell overstates the lanthanides' contraction. In our r²SCAN tests against measured cells, insulators' volumes were typically 2% too large with Pr or Nd and 1 to 2% too small with Dy to Tm, against 0.5% too large with Y, La or Lu.", "Our PAW files hold the 4f electrons of Sm in the core, as those of a trivalent ion, so its 4f moments and levels are left out unless a method treats that shell by name."]}, "notes": ["Sm is calculated as trivalent, with its 4f electrons held in the core, so their moment and levels are left out. Its PAW file is pslibrary's, regenerated by Quantum ESPRESSO 7.5's atomic code with an added f projector that was set by agreement with VASP.", "Holding 4f in the core can leave false steps in formation energy against La and Lu, which keep it in the valence. We haven't measured them in revPBE. A frozen 4f shell overstates the lanthanides' contraction. In our r²SCAN tests against measured cells, insulators' volumes were typically 2% too large with Pr or Nd and 1 to 2% too small with Dy to Tm, against 0.5% too large with Y, La or Lu."], "structure": {"cell": {"a": 3.699, "c": 26.633}, "sites": [["Sm", "3a", 0, 0, 0], ["Sm", "6c", 0, 0, 0.2223]], "relaxed_in": "revPBE", "starting_structure": "a measured one from the Crystallography Open Database", "before_relaxation": {"space_group": "R-3m", "cell": {"a": 3.621, "c": 26.249}, "sites": [["Sm", "3a", 0, 0, 0], ["Sm", "6c", 0, 0, 0.2222]]}}, "values": {"volume_Å3_per_atom": 35.07, "density_g_per_cm3": 7.12, "formation_energy_eV_per_atom": 0.0, "band_gap_eV": 0.0, "magnetic_order_without_4f_moments": "none"}, "measured": ["Measured at an unlisted temperature: a = 3.621 Å and c = 26.249 Å (Daane et al., Acta Crystallographica, 1954; COD 9014498). The relaxed volume is 5.9% larger. In the measured cell, the relaxed fractional coordinates put every atom within 0.01 Å of its measured place."], "notes_on_the_results": {"notes": ["Relaxed Sm: space group R-3m, 3 atoms in the primitive cell, 35.07 Å³ per atom, 7.12 g/cm³", "Neighbours: Sm1 has 12 Sm (6 at 3.65 and 6 at 3.70 Å) [cuboctahedron]. Sm2 has 12 Sm (6 at 3.65 and 6 at 3.70 Å) [anticuboctahedron].", "Formation energy: 0.000 eV per atom, from rhombohedral Sm (space group R-3m).", "Magnetism: no moments. No lower state came from starting with parallel or opposed spins. Sm's 4f moment is left out, since its 4f electrons are held in the core.", "Band gap (revPBE): none, so it is a metal. The density of states at the Fermi level, averaged over about 0.1 eV, is 1.36 per eV per atom."]}, "run_times": {"this_calculation": ["Our DFT code, revPBE single point, 8 runs: from 2 s (3 atoms, 100 k-points, spin-polarised) to 27 s (3 atoms, 432 k-points, spin-polarised, light settings) on 4 vCPUs, summing to 73 s.", "Our DFT code, revPBE relaxation, 2 runs (3 atoms, 432 k-points): 15 s (3 steps) and 27 s (6 steps) on 4 vCPUs (Intel Xeon).", "Our DFT code, revPBE relaxation (3 atoms, 2,700 k-points, 4 steps): 7 s on 16 vCPUs (AMD EPYC).", "Our DFT code, revPBE single point with band energies (3 atoms, 512 k-points, bands at 267 k-points): 6 s on 4 vCPUs (AMD EPYC).", "Together these used 9.9 vCPU-minutes."]}}